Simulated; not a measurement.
{"formula": "PbSnV2O8", "space_group": "C2/m", "property": "spin–orbit splittings at the band edges", "method": {"name": "r²SCAN with spin–orbit coupling", "program": "dft", "known_error": "In our tests on 11 semiconductors with no atom heavier than tellurium, r²SCAN's split-off energies were typically 5% under the measured ones (in Carrier and Wei, arXiv:cond-mat/0403409), while its gaps are usually too narrow, and its spin splittings have had only one test against measurement (Sakano et al., arXiv:1205.3005)."}, "notes": ["The bands, and so the gap, were made self-consistent with spin–orbit coupling, with no atom moved.", "The crystal has an inversion, which with time reversal keeps every level twofold, so no band's spins are split.", "Coordinates of k are in the reciprocal axes of the conventional cell.", "The remaining notes are on the crystal's structure and ground state.", "In our tests on thirteen oxides of pentavalent V, the gap in r²SCAN was from 13% narrower than the measured one to 30% wider, and more often wider."], "structure": {"cell": {"a": 8.655, "b": 5.725, "c": 7.328, "beta": 91.18}, "sites": [["Pb", "2a", 0, 0, 0], ["Sn", "2c", 0, 0, 0.5], ["V", "4i", 0.3656, 0, 0.7208], ["O", "4i", 0.2322, 0, 0.5496], ["O", "4i", 0.2869, 0, 0.923], ["O", "8j", 0.0225, 0.2438, 0.2957]], "relaxed_in": "r²SCAN", "starting_structure": "a calculated one from the Open Quantum Materials Database"}, "values": {"r²SCAN_gap_without_the_coupling_eV": 3.25, "r²SCAN_gap_with_the_coupling_eV": 3.22, "valence_top_at": "near k = (0.38, 0.1, −0.48)", "conduction_bottom_at": "near k = (0, 0.67, 0)", "valence_spin_splitting_meV": 0, "valence_spin_splitting_coefficient_α_eV_Å": 0, "conduction_spin_splitting_meV": 0, "conduction_spin_splitting_coefficient_α_eV_Å": 0}, "ground_state": {"method": "r²SCAN", "program": "dft", "energy_above_hull_meV_per_atom": 0, "magnetic_order": "none"}, "notes_on_the_results": {"notes": ["Without the coupling, neither edge is a threefold level that lies clear of the other bands, so no split-off energy is given."]}, "run_times": {"this_property": ["r²SCAN+SOC single point with band energies (12 atoms, 48 k-points, with a search for the band edges over many further k-points): 8 s on 16 vCPUs (Intel Xeon)."]}}